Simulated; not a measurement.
{"formula": "Ba2GaTeS5", "space_group": "Cmc2_1", "property": "orbital make-up of the electronic states", "method": {"name": "r²SCAN+rVV10, with Löwdin's projections of the states", "program": "our DFT code", "known_error": "In our tests on 61 crystals, our DFT code and VASP agreed within 0.05 eV on a centre and 1 point on a share nine times in ten, but another choice of orbitals often changes a share by 10 to 60% of itself, and typically moves a centre by 0.1 eV, or by 0.3 for an early metal's d and 0.7 for a metal's p."}, "notes": ["Our DFT code projects the states on free atoms' orbitals, made orthogonal by Löwdin's method, and our own script averages over energy, so counts and shares are approximate.", "A shell's centre is the mean energy of the middle 80% of its filled states, over all its element's atoms, and its marks are the means around their 10% and 90% points. Its count includes its share of the bonds, so a formally empty shell has one too.", "Energies are from the Fermi level, and states are counted down to −17 eV. A shell may have gaps between its marks, so its centre is a mean and needn't be a level. Weight in a distant band can pull a mark far out, and the centre too.", "Densities of states are of both spins, and are converged to about 5%, except beside narrow peaks and in dips. Those at the Fermi level are averaged over about 0.1 eV, so beside a steep edge they take in its tail.", "The rest of the states lies in shells that aren't named, such as most elements' outer s, or in no orbital, as between the atoms. Most metals' empty p shells aren't projected on, so their neighbours' counts and shares take in part of that weight.", "The empty d shell of Ba is projected on for the shares, and not for the counts.", "The d shell of Ba is wide enough to take in part of the neighbours' states, so its weight at the Fermi level can be too high.", "These states are calculated without spin–orbit coupling, which would split Ba 5p and Te 5p."], "structure": {"cell": {"a": 4.293, "b": 17.38, "c": 12.736}, "sites": [["Ba", "4a", 0, 0.1069, 0], ["Ba", "4a", 0, 0.1376, 0.3613], ["Ga", "4a", 0, 0.4448, 0.2751], ["Te", "4a", 0, 0.2078, 0.6479], ["S", "4a", 0, 0.0289, 0.6868], ["S", "4a", 0, 0.2926, 0.0424], ["S", "4a", 0, 0.3219, 0.3344], ["S", "4a", 0, 0.3461, 0.6771], ["S", "4a", 0, 0.4834, 0.9218]], "relaxed_in": "r²SCAN+rVV10", "starting_structure": "a calculated one from the Alexandria database"}, "values": {"filled_shells": {"Ba 5p": {"electrons_per_atom": 6.0, "centre_eV": -13.22, "lower_mark_eV": -14.1, "upper_mark_eV": -12.2}, "Ga 4s": {"electrons_per_atom": 1.0, "centre_eV": -8.26, "lower_mark_eV": -14.2, "upper_mark_eV": -5.8}, "Ga 4p": {"electrons_per_atom": 1.7, "centre_eV": null, "lower_mark_eV": null, "upper_mark_eV": -3.1}, "Te 5s": {"electrons_per_atom": 1.9, "centre_eV": -12.02, "lower_mark_eV": -15.7, "upper_mark_eV": -4.2}, "Te 5p": {"electrons_per_atom": 3.3, "centre_eV": null, "lower_mark_eV": null, "upper_mark_eV": -0.9}, "S 3p": {"electrons_per_atom": 4.9, "centre_eV": -3.17, "lower_mark_eV": -6.0, "upper_mark_eV": -1.9}}, "states_at_the_fermi_level_per_eV_per_atom": 0.057, "mean_states_per_eV_per_atom_in_ranges_from_the_fermi_level": {"−1.5 to 0 eV": 0.075, "−0.3 to 0 eV": 0.063, "0 to 0.3 eV": 0.051, "0 to 1.5 eV": 0.2}, "shares_at_the_fermi_level_percent": {"Te 5p": 49, "S 3p": 31, "Ba 5d": 7, "Te 5s": 1, "Ga 4p": 1, "the rest": 13}, "states_at_the_fermi_level_per_eV_per_atom_of_its_element": {"Ba 5d": 0.017, "Ga 4s": 0.001, "Ga 4p": 0.003, "Te 5s": 0.003, "Te 5p": 0.25, "S 3p": 0.032}}, "ground_state": {"method": "r²SCAN+rVV10", "program": "our DFT code", "energy_above_hull_meV_per_atom": 97, "magnetic_order": "none"}, "notes_on_the_results": {"notes": ["Part of Ga 4p lies far down, among the s bands, which pull its lower mark down to −13.8 eV, and can pull its centre too, which comes out at −7.14 eV, so neither is given as a value.", "Part of Te 5p lies far down, among the s bands, which pull its lower mark down to −11.1 eV, and can pull its centre too, which comes out at −5.09 eV, so neither is given as a value.", "Within 1.5 eV of the Fermi level the density of states, per eV and atom and averaged over about 0.1 eV, is highest (0.66) at +1.35 eV. Unaveraged, it is under 0.002, as in a gap or a very light band, from about −1.48 to −0.88 eV."]}, "run_times": {"this_property": ["Our DFT code, r²SCAN+rVV10 single point with density of states, 2 runs (18 atoms, 243 k-points, 1,536-point k-mesh for the density of states): 3.5 to 3.6 min each on 16 vCPUs (AMD EPYC).", "Of these, the runs added for the analysis of the shells (methods run: r²SCAN+rVV10) used 56 vCPU-minutes.", "Of these, the runs added for the analysis of the Fermi level (methods run: r²SCAN+rVV10) used 58 vCPU-minutes.", "A calculation may also rest on runs that weren't added for it."]}}